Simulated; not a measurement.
{"formula": "PbAt2", "space_group": "R-3m", "property": "refractive index and optical absorption", "method": {"name": "r²SCAN with spin–orbit coupling, by independent particles, with the shift that would give HSE06's gap without the coupling, and without excitons, local fields or phonons", "program": "dft", "known_error": "In our tests it missed 15 measured gaps of compounds of Tl, Pb or Bi by 0.4 eV on average, mostly too low, and eight refractive indices were 4% too high."}, "notes": ["Each transition is smeared by 0.1 eV, which limits how well an onset is placed.", "Local fields would lower the index and the absorption most for light polarised perpendicular to its layers. In our tests on four layered semiconductors, that index less the one within the layers was 0.2 to 0.6 too high, so a large birefringence may be half the real one, and a small one many times too small or of the wrong sign.", "In our tests on five halides of Tl or Pb, HSE06's gap with the coupling was 0.4 to 1.0 eV narrower than the measured one.", "The remaining notes are on the crystal's structure and ground state.", "Nearly all the compounds of At from which the hull is built are copies of like elements' compounds, so a missing competing phase is likelier than usual.", "Spin–orbit coupling, left out unless a result names it, is strong in At. In our r²SCAN tests it raised four astatides' formation energies by 0.2 eV per At atom, lowered KAtF₄'s by as much, and narrowed the astatides' gaps by up to 0.9 eV.", "The ground state's two gaps alone don't show whether spin–orbit coupling has inverted the bands.", "Without spin–orbit coupling, the gap in r²SCAN+rVV10 of a compound of Pb, Bi or Po can be far wider than the real one, as it is in PbTe and Bi₂Te₃.", "With spin–orbit coupling a gap in r²SCAN+rVV10 is usually too narrow, unless the bands are inverted, so it needn't be nearer the real one than the gap without."], "caution": "Some of these results are doubtful; see the notes after them.", "structure": {"cell": {"a": 4.606, "c": 21.919}, "sites": [["Pb", "3a", 0, 0, 0], ["At", "6c", 0, 0, 0.2433]], "relaxed_in": "r²SCAN+rVV10", "starting_structure": "a guess, made by putting other elements into another crystal's structure, with its cell estimated from like compounds, by learned potentials and a fit to DFT's volumes"}, "values": {"refractive_index_at_long_wavelengths": 3.14, "electronic_permittivity": 9.88, "refractive_index_at_589_nm": 3.5, "refractive_index_at_589_nm_by_polarisation": {"across c": 3.45, "along c": 3.66}, "birefringence_at_long_wavelengths": 0.284, "birefringence_at_589_nm": 0.208, "abbe_number": null, "onset_of_direct_absorption_at_1_per_μm_eV": 0.95, "onset_above_band_gap_eV": 0.1, "onset_of_direct_absorption_at_10_per_μm_eV": 1.65, "direct_absorption_at_589_nm_per_μm": 18, "efficiency_of_an_ideal_solar_cell_0.5_μm_thick_by_direct_absorption_percent": 25.5}, "ground_state": {"method": "r²SCAN+rVV10", "program": "dft", "energy_above_hull_meV_per_atom": 0, "magnetic_order": "none"}, "notes_on_the_results": {"notes": ["Every transition is moved up by 0.20 eV, which without the coupling would make the least direct gap 2.11 eV, as in HSE06. The coupling narrows r²SCAN's least direct gap by 1.26 eV, to 0.64 eV, which the shift makes 0.85 eV. It narrows r²SCAN's band gap by 1.26 eV, and the same change turns the 2.11 eV in HSE06 into 0.85 eV.", "Some polarisation reaches 1 per μm at 0.92 eV, and at 1.46 eV all of them do, a spread of 0.54 eV. By axis, it is first reached at 0.92 eV across c and 1.46 eV along c.", "Up to 8 eV, the mean ε₂, smoothed by 0.1 eV, has peaks of 14 at 3.2 eV and 5.1 at 7.7 eV.", "Light of 589 nm lies above the direct gap, so the index there is the real part of a complex one, which we haven't tested and which can change fast with the wavelength. The mean index rises by 0.0457 from 656 to 486 nm, for an Abbe number of 54.8, which doesn't count, since the crystal absorbs at or near those wavelengths.", "Sunlight (AM1.5G) offers 52.3 mA/cm² above the band gap of 0.85 eV, of which a film 500 nm thick on a mirror, with no reflection at its front, absorbs 49.3. With only the radiative loss of a perfect absorber with that gap, a film's efficiency would be 25.5%.", "Without the coupling, by the same functional and shift, absorption would reach 1 per μm at 2.47 eV, which is 0.36 eV above its band gap of 2.11 eV; the spread between polarisations would be 0.49 eV; the index at 589 nm would be 3.07; a film's efficiency would be 13.4%."]}, "run_times": {"this_property": ["r²SCAN single point, 2 runs (3 atoms): 3 s (108 k-points) and 4 s (256 k-points) on 4 vCPUs (AMD EPYC).", "r²SCAN single point with band energies, 2 runs (3 atoms, 108 k-points): 3 s (bands at 12 k-points) and 6 s (bands at 68 k-points) on 4 vCPUs (AMD EPYC).", "HSE06 single point with band energies (3 atoms, 108 k-points, bands at 2 k-points): 21 s on 16 vCPUs (AMD EPYC).", "r²SCAN+SOC single point with band energies (3 atoms, 108 k-points, with a search for the band edges over many further k-points): 17 s on 16 vCPUs (AMD EPYC).", "r²SCAN+SOC single point with independent-particle optics (3 atoms, 256 k-points, 16,384-point k-mesh for the optics, 46 empty bands): 21 min on 16 vCPUs (AMD EPYC).", "r²SCAN single point with independent-particle optics (3 atoms, 256 k-points, 16,384-point k-mesh for the optics, 23 empty bands): 1.7 min on 16 vCPUs (AMD EPYC).", "r²SCAN single point with independent-particle optics (3 atoms, 108 k-points, 23 empty bands, k·p interpolation between the k-points): 47 s on 4 vCPUs (AMD EPYC).", "Together these used 6.2 vCPU-hours."]}}